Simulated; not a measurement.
{"formula": "Sn3GeTe4", "space_group": "R3m", "property": "quasiparticle band gap", "method": {"name": "G₀W₀ from HSE06, without phonons or spin–orbit coupling, but for the values that name the coupling", "program": "dft", "known_error": "In our tests on six crystals whose gaps in r²SCAN are too narrow to start from, G₀W₀ from HSE06 without spin–orbit coupling was 0.1 to 0.5 eV wider than the measured gap."}, "notes": ["For the gap with spin–orbit coupling, each band edge is moved as the coupling moves it in r²SCAN.", "The DFT code gives the quasiparticle levels, and our own scripts extrapolate them in plane waves and k-points and interpolate them onto a denser mesh of k-points.", "Coordinates of k are in the reciprocal axes of the conventional cell.", "The remaining notes are on the crystal's structure and ground state.", "The ground state's two gaps alone don't show whether spin–orbit coupling has inverted the bands."], "values": {"band_gap_eV": 0.4, "gap_type": "direct", "valence_top_at": "zone-boundary point k = (0, 0, 1.5)", "conduction_bottom_at": "zone-boundary point k = (0, 0, 1.5)", "least_direct_gap_eV": 0.4, "numerical_error_eV": 0.06, "quasiparticle_weight_at_valence_top": 0.77, "quasiparticle_weight_at_conduction_bottom": 0.78, "gap_between_the_same_states_in_HSE06_eV": 0.33, "gap_between_the_same_states_with_bare_exchange_eV": 3.0, "band_gap_with_spin_orbit_eV": 0.25, "least_direct_gap_with_spin_orbit_eV": 0.25}, "structure": {"cell": {"a": 8.819, "c": 11.111}, "sites": [["Sn", "9b", 0.1669, 0.8331, 0], ["Ge", "3a", 0, 0, 0.6442], ["Te", "3a", 0, 0, 0.1822], ["Te", "9b", 0.1613, 0.8387, 0.518]], "relaxed_in": "r²SCAN+rVV10", "starting_structure": "an ordered model of a disordered alloy, made by putting other elements into a structure from the Materials Project or the Crystallography Open Database and relaxing it with the learned potential PET-OMat"}, "ground_state": {"method": "r²SCAN+rVV10", "program": "dft", "energy_above_hull_meV_per_atom": 19, "band_gap_eV": 0.24, "band_gap_with_spin_orbit_eV": 0.08, "magnetic_order": "none"}, "notes_on_the_results": {"notes": ["On 54 k-points, with the screening and the empty bands cut off at 100 eV, G₀W₀'s gap is an unconverged 0.30 eV. Extrapolating the mesh, from 32 and 54 points, changes that by +0.01 eV. Extrapolating the basis, by runs with harder PAW files and cutoffs of up to 260 eV on a coarser mesh, and by a remainder that is fitted to higher cutoffs in small cells, changes it by +0.08 eV. The numerical error is about ±0.06 eV, mostly from the basis.", "With the coupling, r²SCAN's least direct gap is 0.09 eV. Its bands are taken not to be inverted, since the states on the gap's two sides don't exchange their weights on the elements."]}, "run_times": {"this_property": ["G₀W₀@HSE06 quasiparticle energies with their ground state, 5 runs (8 atoms): from 23 s (2 k-points, 681 bands, 105 eV screening cutoff) to 95 s (54 k-points, 626 bands, 100 eV screening cutoff) on 16 vCPUs (AMD EPYC), summing to 4.8 min.", "G₀W₀@HSE06 quasiparticle energies with their ground state (8 atoms, 2 k-points, 626 bands, 100 eV screening cutoff): 24 s on 4 vCPUs (AMD EPYC).", "r²SCAN+rVV10 single point with band energies, 2 runs (8 atoms, 108 k-points): 17 s (bands at 1 k-point) and 18 s (bands at 14 k-points) on 4 vCPUs.", "r²SCAN single point, 2 runs (8 atoms): 5 s (50 k-points) and 26 s (175 k-points) on 4 vCPUs.", "r²SCAN single point with band energies, 4 runs (8 atoms): from 7 s (108 k-points, bands at 3 k-points) to 17 s (108 k-points, bands at 70 k-points) on 4 vCPUs, summing to 44 s.", "r²SCAN single point with band energies (8 atoms, 108 k-points, bands at 40 k-points): 6 s on 16 vCPUs (AMD EPYC).", "r²SCAN+SOC single point with band energies (8 atoms, 54 k-points, with a search for the band edges over many further k-points): 13 s on 16 vCPUs (AMD EPYC).", "r²SCAN+SOC single point with band energies (8 atoms, 54 k-points, bands at 6 k-points): 51 s on 4 vCPUs (AMD EPYC).", "Together these used 94 vCPU-minutes."]}}